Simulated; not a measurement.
{"material": "amorphous Ta₃₉Zr₃₂Hf₂₉ oxide", "family": "optical oxide films and glasses", "design": {"base": "Ta", "second": "Zr", "second_percent": 32, "third": "Hf", "third_percent": 29, "fourth": null, "fourth_percent": 0}, "nominal_atomic_percent": {"Hf": 9.08, "O": 68.7, "Ta": 12.21, "Zr": 10.02}, "method": "The learned potential PET-MAD-S 1.6 cooled 6 melts of about 99 atoms (starting temperature 4300 to 4500 K) at 96 to 99 K/ps, with its pressure corrected to DFT's, to 45% of their starting temperature, and then to 300 K in a few ps. r²SCAN+rVV10 then relaxed each glass's atoms and volume at 0 K. Springs kept the hot anions from pairing. So fast a quench leaves more disorder than a real glass has, and the composition may really crystallise or unmix. VASP then calculated the cells in r²SCAN+rVV10 at one k-point, without spin. A cell counts as relaxed if no force is over 0.15 eV/Å. A learned potential proposes how the ions follow a strain or a field, and directions in which it slides are pinned. That can leave one cell's modulus a fifth too high. The moduli are Voigt's averages, an upper bound. Neighbours are counted within 1.32 times the cation's usual distance to its three nearest anions, and their means are over the cations. The mean bond length averages each kind of bond's median. The formation energy is from the elements' crystals and molecules, whose runs had their own cutoff and k-meshes, with no correction. The electrons' responses are plain r²SCAN's. The spectrum is of independent electrons on a finer mesh, with the empty bands raised by HSE06's shift. Tauc's line is fitted where α is 30,000 to 200,000 per cm, and no gap is given where it ends well below the cells' lowest transitions. The index is at 633 nm, from ε∞ in a finite field, with that spectrum's dispersion.", "check_against_measurements": {"summary": "Against measurements on dense films and bulk glasses of oxides and oxynitrides, this method's mean error, and its root-mean-square error in a change, were: density 1% low and 5% (45 cases); Young's modulus 18% low and 21% (29 cases); index 1% high and 3% (34 cases); dielectric constant κ 3% low and 37% (76 cases); Tauc gap 13% low and 23% (31 cases, and 1 with no value). Over amorphous materials of all sorts, they were 1% high and 2% for 50 bond lengths, and 1% high and 13% for 53 coordination numbers. No formation energy or thermal conductivity was compared.", "properties": {"density": {"bar": "met", "least_change_taken_as_resolved": "12%"}, "Young's modulus": {"bar": "missed, with an error in a change of 21% (23% among films), against a bar of 11% and 64% for predicting no change", "least_change_taken_as_resolved": "26%"}, "refractive index": {"bar": "missed, with an error in a change of 4.1% among films, against a bar of 3.5% and 19% for predicting no change", "least_change_taken_as_resolved": "7%"}, "dielectric constant κ": {"bar": "missed, with an error in a change of 37% (45% among films), against a bar of 15% and 90% for predicting no change", "least_change_taken_as_resolved": "57%"}, "Tauc gap": {"bar": "missed, with an error in a change of 23%, against a bar of 9% and 39% for predicting no change", "least_change_taken_as_resolved": "26%"}, "mean bond length": {"bar": "missed, with an error in a change of 2.7% among films, against a bar of 2% and 22% for predicting no change", "least_change_taken_as_resolved": "4%"}, "mean coordination number": {"bar": "missed, with an error in a change of 13% (15% among films), against a bar of 10% and 69% for predicting no change", "least_change_taken_as_resolved": "17%"}}}, "known_limit": "In the comparison with measurements, five of nine films with much La or Zr had a calculated κ of 1.6 to 1.8 times the measured one, though two of LaLuO₃ had a third too little. So a rise in κ that comes from adding either may not be real.", "density_g_per_cm3": {"mean": 7.499, "standard_error": 0.051, "cells": 6}, "youngs_modulus_gpa": {"mean": 116.433, "standard_error": 5.944, "cells": 6}, "refractive_index": {"mean": 2.13, "standard_error": 0.005, "cells": 4}, "static_dielectric_constant": {"mean": 19.669, "standard_error": 0.419, "cells": 4}, "tauc_gap_ev": {"mean": 4.9, "standard_error": 0.086, "cells": 4}, "mean_coordination": {"mean": 6.188, "standard_error": 0.053, "cells": 6}, "mean_bond_length_angstrom": {"mean": 2.065, "standard_error": 0.006, "cells": 6}, "formation_energy_ev_per_atom": {"mean": -3.409, "standard_error": 0.005, "cells": 6}, "reuss_lower_bound_on_youngs_modulus_gpa": 106.051, "neighbours": {"Hf": {"O": {"number": 6.426, "median_distance_angstrom": 2.109}}, "O": {"Hf": {"number": 0.85, "median_distance_angstrom": 2.109}, "Ta": {"number": 1.029, "median_distance_angstrom": 1.978}, "Zr": {"number": 0.941, "median_distance_angstrom": 2.121}}, "Ta": {"O": {"number": 5.833, "median_distance_angstrom": 1.978}}, "Zr": {"O": {"number": 6.4, "median_distance_angstrom": 2.121}}}, "spectrum": {"note": "Near and below the gap it includes the defect states that so fast a quench leaves.", "photon_energy_ev": [3.9, 4.4, 4.9, 5.4, 5.9, 6.4, 6.9, 7.4, 7.9], "epsilon_2": [0.0, 0.0, 0.034, 0.485, 1.893, 3.554, 4.947, 5.539, 5.488]}, "notes_on_the_results": {"remarks": ["HSE06's highest filled and lowest empty levels at Γ, which may be a defect's, lie 4.92, 4.77, 5.06, 4.80 eV apart in the cells. It puts the six levels on each side of the gap 1.08 eV further apart, on average, than r²SCAN does.", "Tauc's line is fitted to the cells' mean r²SCAN spectrum of independent electrons, raised by that much, where α is 30,000 to 200,000 cm⁻¹. α first reaches 10,000 cm⁻¹ at 5.05 eV and 100,000 cm⁻¹ at 5.60 eV.", "The cells' own indices are 2.120, 2.144, 2.129, 2.127, and those cells' mean density is 7.549 g/cm³."]}, "run_times": ["melt and quench on the learned potential PET-MAD-S 1.6 (with VASP's single points, to correct its pressure), 6 runs (99 atoms): 5,233 to 12,994 s each on 4 vCPUs (AMD EPYC, Intel Xeon).", "r²SCAN+rVV10 relaxation in VASP, 6 runs (99 atoms): 619 to 1,696 s each on 16 vCPUs (AMD EPYC, Intel Xeon).", "r²SCAN response to a field in VASP, 4 runs (99 atoms): 1,136 to 3,848 s each on 16 vCPUs (AMD EPYC, Intel Xeon).", "r²SCAN+rVV10 force constants in VASP, 4 runs (99 atoms): 466 to 996 s each on 16 vCPUs (AMD EPYC, Intel Xeon).", "r²SCAN+rVV10 elastic constants in VASP, 6 runs (99 atoms): 820 to 2,060 s each on 16 vCPUs (AMD EPYC, Intel Xeon).", "HSE06 levels in VASP, 4 runs (99 atoms): 171 to 573 s each on 16 vCPUs (AMD EPYC, Intel Xeon).", "r²SCAN optical spectrum in VASP, 4 runs (99 atoms): 877 to 1,386 s each on 16 vCPUs (AMD EPYC)."]}